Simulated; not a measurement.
{"formula": "PdPt9Ga2", "space_group": "P4/mmm", "property": "electric field gradients and quadrupole couplings", "method": {"name": "r²SCAN", "program": "dft", "known_error": "In our tests on 74 crystals, 83 quadrupole couplings of various elements lay typically 10% from the measured ones, and within 25% four times in five, though small ones can be far off."}, "notes": ["Spin–orbit coupling is left out, which can move the gradients at and beside Pt. In our tests it moved some heavy elements' by next to nothing, and Bi's in Bi₂Se₃ by over half."], "caution": "Some of these results are doubtful; see the notes after them.", "structure": {"cell": {"a": 3.933, "c": 11.651}, "sites": [["Pd", "1a", 0, 0, 0], ["Pt", "1c", 0.5, 0.5, 0], ["Pt", "2e", 0, 0.5, 0.5], ["Pt", "2h", 0.5, 0.5, 0.3355], ["Pt", "4i", 0, 0.5, 0.1708], ["Ga", "2g", 0, 0, 0.3309]], "relaxed_in": "r²SCAN", "starting_structure": "a calculated one from the Alexandria database"}, "values": {"sites": null}, "ground_state": {"method": "r²SCAN", "program": "dft", "energy_above_hull_meV_per_atom": 26, "magnetic_order": "none"}, "notes_on_the_results": {"notes": ["The gradients are for atoms at rest. Vzz is the tensor's principal value of largest size, in 10²¹ V/m², and η its asymmetry. A site's number counts its element's sites in the structure's order. None is given as a value, since a gradient at Pt didn't settle.", "The gradient at Pt1 didn't settle, since its Vzz of about +1.17 changes by 0.39 on a coarser mesh of k-points.", "At Pt2, Vzz = −16.8 at right angles to c and η = 0.11.", "At Pt3, Vzz = −13.8 along c and η = 0.", "At Pt4, Vzz = −8.30 at right angles to c and η = 0.04.", "By Löwdin's projections, Pt2's d orbitals hold 8.95 electrons, and dxy + dx²−y² − (dxz + dyz)/2 − dz² is +0.05, with z along the axis of Vzz; Pt3's d orbitals hold 8.95 electrons, and dxy + dx²−y² − (dxz + dyz)/2 − dz² is +0.06, with z along the axis of Vzz; Pt4's d orbitals hold 8.97 electrons, and dxy + dx²−y² − (dxz + dyz)/2 − dz² is +0.04, with z along the axis of Vzz. These counts move charge from anions to cations, so they compare only between sites with like neighbours, and to about 0.03 electron. A positive imbalance makes Vzz more positive, but uneven p orbitals, which aren't counted, often outweigh it.", "Vzz at other sites: Pd −2.83, Ga −0.69.", "At another element's site that isn't called unsure, a coarser mesh of k-points may change the gradient by up to a quarter, or by 0.04 × 10²¹ V/m² where it is small."]}, "run_times": {"this_property": ["r²SCAN single point with electric field gradients (12 atoms, 1,024 k-points, 800 eV cutoff): 28 s on 16 vCPUs (AMD EPYC).", "r²SCAN single point with electric field gradients (12 atoms, 486 k-points, 800 eV cutoff): 80 s on 4 vCPUs (AMD EPYC).", "r²SCAN single point (12 atoms, 486 k-points): 33 s on 4 vCPUs (AMD EPYC).", "Together these used 15 vCPU-minutes."]}}